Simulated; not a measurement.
{"formula": "AlTaCl8", "space_group": "Cmcm", "property": "relaxed structure and formation energy", "method": {"name": "r²SCAN+rVV10", "program": "dft", "known_error": "On crystals of molecules or chains in our tests, it missed measured formation enthalpies by 0.07 eV per atom and volumes by 3% on average. Its competing phases and elements may have used any of our builds. Put on one zero, their energies agreed within 0.13 meV per atom in nine of ten, but about one magnetic run in fifty ended in another state."}, "notes": ["The values with spin–orbit coupling rest on a further run, with no atom moved. All the others leave it out.", "The hull is built from a list of measured and predicted phases of these elements, in the same method. Most of those were relaxed by a learned potential and then loosely by DFT, which in a few left the potential's cell as it was.", "In our tests the cohesive energies of 22 transition metals missed by 0.4 eV per atom on average, and a compound carries its elements' errors in proportion.", "The cohesive energy is relative to free atoms, and not to free molecules.", "A label such as Cl1 counts that element's sites, in the structure's order.", "The formation energy is relative to fcc Al, bcc Ta and Cl₂ molecules.", "Our list of phases has no other structure of this formula, so none was compared.", "In a crystal of molecules, the gap in r²SCAN+rVV10 was typically 35 to 45% narrower than by G₀W₀ in our tests."], "values": {"formation_energy_eV_per_atom": -1.712, "energy_above_hull_meV_per_atom": 23, "cohesive_energy_eV_per_atom": 3.97, "band_gap_eV": 2.97, "gap_is_direct": false, "least_direct_gap_eV": 3.0, "density_g_per_cm3": 3.05, "volume_Å3_per_atom": 26.73, "magnetic_order": "none", "formation_energy_with_spin_orbit_eV_per_atom": -1.71, "band_gap_with_spin_orbit_eV": 2.92, "least_direct_gap_with_spin_orbit_eV": 2.96, "dimensions_of_bonding": 0, "is_polar": false, "nearest_neighbours_Å": {"Al–Cl": 2.09, "Ta–Cl": 2.24}, "neighbours": {"Al": "4 Cl (2 at 2.09 and 2 at 2.22 Å) [AlCl₄ tetrahedron, angles 96 to 116°]", "Ta": "6 Cl (2 at 2.24, 2 at 2.31 and 2 at 2.62 Å) [TaCl₆ octahedron, uneven bonds, angles 78 to 101°]", "Cl1": "1 Al at 2.09 Å", "Cl2": "1 Ta at 2.31 Å", "Cl3": "1 Al at 2.22 Å and 1 Ta at 2.62 Å (Al–Cl–Ta 93°)", "Cl4": "1 Ta at 2.24 Å"}, "shortest_distances_of_other_pairs_Å": {"Al–Ta": 3.51}, "lowest_mixture_of_other_formulas": [{"formula": "TaCl5", "space_group": "C2/m", "share_of_atoms": 0.6, "formation_energy_eV_per_atom": -1.654, "structure_is_from": "the Materials Project"}, {"formula": "AlCl3", "space_group": "C2/m", "share_of_atoms": 0.4, "formation_energy_eV_per_atom": -1.856, "structure_is_from": "the Materials Project"}], "energy_above_that_mixture_meV_per_atom": 23}, "structure": {"cell": {"a": 7.699, "b": 17.07, "c": 8.136}, "sites": [["Al", "4c", 0, 0.1847, 0.25], ["Ta", "4c", 0, 0.3905, 0.25], ["Cl", "8f", 0, 0.1194, 0.0323], ["Cl", "8f", 0, 0.3699, 0.5303], ["Cl", "8g", 0.2145, 0.2712, 0.25], ["Cl", "8g", 0.2244, 0.4739, 0.25]], "relaxed_in": "r²SCAN+rVV10", "before_relaxation": {"source": "a calculated one, made by putting other elements into a structure from the Materials Project or the Crystallography Open Database and relaxing it with the learned potential PET-OMat", "space_group": "Cmcm", "cell": {"a": 8.673, "b": 18.47, "c": 8.856}, "sites": [["Al", "4c", 0, 0.1861, 0.25], ["Ta", "4c", 0, 0.3795, 0.25], ["Cl", "8f", 0, 0.1263, 0.0477], ["Cl", "8f", 0, 0.362, 0.5089], ["Cl", "8g", 0.1903, 0.2679, 0.25], ["Cl", "8g", 0.202, 0.4565, 0.25]]}}, "notes_on_the_results": {"notes": ["DFT reaches this structure both by itself and after a learned potential has taken the relaxation's first steps. No distortion of lower symmetry was looked for, except any that an order of spins or orbitals brings, so the crystal may be unstable against one.", "Through its 4 Cl, Al shares an edge with 1 Ta. Through its 6 Cl, Ta shares an edge with 1 Al.", "The strongest bonds, judged by their lengths, form separate AlTaCl₈ groups, and the shortest contact between those is Cl–Cl at 3.51 Å.", "No moments survive from a start with parallel spins.", "The band gap is indirect, from a point near k = (0.3, 1, 0) to a point near k = (0, 0, 0.33). The least direct gap lies at Γ. Here k is in the reciprocal axes of the conventional cell."]}, "run_times": {"relaxation_and_ground_state": ["r²SCAN+rVV10 single point, 3 runs (20 atoms, 3×3×3 k-mesh): from 15 s to 33 s (both of those: spin-polarised) on 4 vCPUs, summing to 76 s.", "r²SCAN+rVV10 relaxation, 3 runs (20 atoms, 3×3×3 k-mesh): from 24 s (8 steps) to 32 s (4 steps) on 4 vCPUs (Intel Xeon), summing to 88 s.", "r²SCAN+rVV10 relaxation (20 atoms, 90 k-points, 2 steps): 8 s on 16 vCPUs (AMD EPYC).", "r²SCAN+rVV10 single point with band energies (20 atoms, 3×3×3 k-mesh, bands at 55 k-points): 3 s on one H100 GPU.", "r²SCAN+rVV10 single point with band energies (20 atoms, 3×3×3 k-mesh, bands at 22 k-points): 8 s on 16 vCPUs (Intel Xeon).", "r²SCAN+rVV10+SOC single point with band energies (20 atoms, 3×3×3 k-mesh, bands at 11 k-points): 41 s on 4 vCPUs (Intel Xeon Platinum 8375C).", "Together these used 18 vCPU-minutes and 3 s of an H100."]}}